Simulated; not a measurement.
{"formula": "MgPdAu6", "space_group": "Fmmm", "property": "plasma frequency and Fermi velocity", "method": {"name": "r²SCAN", "program": "The DFT code and BoltzTraP2 26.3.1", "known_error": "In our tests on 28 metals, its plasma frequencies missed the measured ones by 13% in the median and were mostly too high, most of all in the magnets Fe and FeSn, at 1.7 and 2.6 times the measured."}, "notes": ["BoltzTraP2 interpolated the bands from 1763 irreducible k-points. The sums over the Fermi surface are at 300 K, without spin–orbit coupling. The plasma frequency is Drude's, unscreened. All electrons are taken to have one mean free path λ, which isn't calculated. Correlations that make electrons heavier are left out."], "caution": "The crystal's structure or ground state is in some doubt; see the notes after the results.", "values": {"plasma_frequency_eV": 7.12, "rms_fermi_velocity_1e5_m_per_s": 10.5, "resistivity_times_mean_free_path_1e-16_ohm_m2": 10.5, "lowest_plasma_frequency_eV": 6.61, "highest_plasma_frequency_eV": 7.6, "resistivity_times_mean_free_path_along_best_axis_1e-16_ohm_m2": 9.35, "resistivity_times_mean_free_path_along_worst_axis_1e-16_ohm_m2": 12.1}, "structure": {"cell": {"a": 5.768, "b": 8.113, "c": 11.663}, "sites": [["Mg", "4a", 0, 0, 0], ["Pd", "4b", 0, 0, 0.5], ["Au", "8i", 0, 0, 0.2518], ["Au", "16j", 0.25, 0.25, 0.1219]], "relaxed_in": "r²SCAN", "starting_structure": "a calculated one from the Alexandria database"}, "ground_state": {"method": "r²SCAN", "program": "dft", "energy_above_hull_meV_per_atom": 19, "magnetic_order": "none"}, "notes_on_the_results": {"notes": ["The plasma frequency is 7.60 eV along a, 7.10 along b and 6.61 along c, with a root mean square of 7.12. On their own k-mesh, these sums have 0.30 states per eV and atom at the Fermi level.", "The resistivity times λ is 9.35 × 10⁻¹⁶ Ω m² along a, 10.4 along b and 12.1 along c, with a harmonic mean of 10.5.", "The remaining notes are on the crystal's structure and ground state.", "Another structure of this formula, one built by analogy with a form of MgPtAu₆, in space group I4/mmm, lies 13 meV per atom below the crystal."]}, "run_times": {"this_property": ["r²SCAN single point with band energies (8 atoms, 384 k-points, bands at 102 k-points): 27 s on 4 vCPUs (AMD EPYC).", "r²SCAN single point with band energies, 7 runs (8 atoms, 384 k-points): from 12 s (bands at 254 k-points) to 34 s (bands at 651 k-points) on 16 vCPUs (AMD EPYC), summing to 2.2 min.", "BoltzTraP2, band interpolation and Boltzmann transport, 4 runs (8 atoms, 7 bands): from 12 s (651 irreducible k-points) to 32 s (1,763 irreducible k-points) on 4 vCPUs (AMD EPYC), summing to 70 s.", "Together these used 42 vCPU-minutes."]}}